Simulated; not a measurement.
{"formula": "YGaO3", "space_group": "Pnma", "property": "electric field gradients and quadrupole couplings", "method": {"name": "r²SCAN", "program": "dft", "known_error": "In our tests on 74 crystals, 83 quadrupole couplings of various elements lay typically 10% from the measured ones, and within 25% four times in five, though small ones can be far off."}, "notes": ["The gradients are for atoms at rest. Vzz is the tensor's principal value of largest size. A coupling is the size of eQVzz/h, for the isotope's tabulated quadrupole moment Q (Stone, IAEA, INDC(NDS)-0833, 2021). A site's number counts its element's sites in the structure's order.", "The remaining notes are on the crystal's structure and ground state.", "The gap in r²SCAN is typically 20 to 30% too narrow, by our tests."], "values": {"sites": {"Y": {"Vzz_1e21_V_per_m2": -7.65, "asymmetry": 0.21}, "Ga": {"Vzz_1e21_V_per_m2": 1.72, "asymmetry": 0.46, "Vzz_axis": "towards a neighbouring O", "isotope": "69Ga", "quadrupole_coupling_size_MHz": 7.1, "highest_NQR_line_MHz": 3.67}, "O1": {"Vzz_1e21_V_per_m2": 5.89, "asymmetry": 0.24, "isotope": "17O", "quadrupole_coupling_size_MHz": 3.65, "highest_NQR_line_MHz": 1.08}, "O2": {"Vzz_1e21_V_per_m2": 5.71, "asymmetry": 0.34, "isotope": "17O", "quadrupole_coupling_size_MHz": 3.53, "highest_NQR_line_MHz": 1.04}}}, "structure": {"cell": {"a": 5.535, "b": 7.547, "c": 5.256}, "sites": [["Y", "4c", 0.0671, 0.25, 0.4821], ["Ga", "4a", 0, 0, 0], ["O", "4c", 0.4651, 0.25, 0.6057], ["O", "8d", 0.197, 0.5543, 0.6952]], "relaxed_in": "r²SCAN", "starting_structure": "a calculated one from the Materials Cloud three-dimensional crystals database, as copied in the data set Massive Atomic Diversity"}, "ground_state": {"method": "r²SCAN", "program": "dft", "energy_above_hull_meV_per_atom": 31, "magnetic_order": "none"}, "notes_on_the_results": {"notes": ["By Löwdin's projections, Ga's p orbital along the axis of Vzz holds 0.46 electrons, and the two across it 0.46 each on average. These counts move charge from anions to cations, so they compare only between sites with like neighbours, and to about 0.03 electron. So small an imbalance says little about the gradient."]}, "run_times": {"this_property": ["r²SCAN single point with electric field gradients (20 atoms, 200 k-points): 11 s on 4 vCPUs (AMD EPYC).", "r²SCAN single point (20 atoms, 200 k-points): 18 s on 4 vCPUs (AMD EPYC).", "Together these used 1.9 vCPU-minutes."]}}